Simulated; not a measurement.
{"formula": "BaSrMgSbP", "space_group": "Cmc2_1", "property": "Bader charges", "method": {"name": "r²SCAN+rVV10, with Bader's analysis of the density", "program": "our DFT code", "known_error": "In our tests on over 100 crystals, our DFT code's and VASP's mean charges of an element differed by 0.01 e in the median, and by about 0.3 e at most, in perchlorates, where our DFT code's match a calculation with all the electrons."}, "notes": ["A Bader charge is not an oxidation state: in a salt it's usually smaller, and in an alloy it also counts how the atoms share the space.", "Our own script averages the atoms' charges, and gives any maximum of the density on a bond between two like atoms of a non-metal or metalloid to those atoms.", "The values leave out spin–orbit coupling.", "The remaining notes are on the crystal's structure and ground state.", "Without spin–orbit coupling, a narrow gap in r²SCAN+rVV10 of a compound of Sb, Te, Hg or Tl can be too wide as well as too narrow."], "values": {"mean_charges_e": {"Ba": 1.33, "Sr": 1.38, "Mg": 1.53, "Sb": -2.09, "P": -2.15}, "mean_basin_volumes_Å3": {"Ba": 31.4, "Sr": 20.7, "Mg": 7.8, "Sb": 53.8, "P": 46.2}}, "structure": {"cell": {"a": 4.579, "b": 17.342, "c": 8.055}, "sites": [["Ba", "4a", 0, 0.2185, 0], ["Sr", "4a", 0, 0.0365, 0.3668], ["Mg", "4a", 0, 0.4062, 0.2059], ["Sb", "4a", 0, 0.4329, 0.572], ["P", "4a", 0, 0.1592, 0.6277]], "relaxed_in": "r²SCAN+rVV10", "starting_structure": "a calculated one from the Open Quantum Materials Database"}, "ground_state": {"method": "r²SCAN+rVV10", "program": "our DFT code", "energy_above_hull_meV_per_atom": 19, "magnetic_order": "none"}, "run_times": {"this_property": ["Our DFT code, r²SCAN+rVV10 single point with Bader charges (10 atoms, 144 k-points): 42 s on 4 vCPUs (AMD EPYC)."]}}